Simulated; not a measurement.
{"formula": "Sr6(BP4O16)(PO4)", "space_group": "I-4c2", "property": "spin–orbit splittings at the band edges", "method": {"name": "r²SCAN with spin–orbit coupling", "program": "dft", "known_error": "In our tests on 11 semiconductors with no atom heavier than tellurium, r²SCAN's split-off energies were typically 5% under the measured ones (in Carrier and Wei, arXiv:cond-mat/0403409), while its gaps are usually too narrow, and its spin splittings have had only one test against measurement (Sakano et al., arXiv:1205.3005)."}, "notes": ["The bands, and so the gap, were made self-consistent with spin–orbit coupling, with no atom moved.", "Coordinates of k are in the reciprocal axes of the conventional cell.", "The remaining notes are on the crystal's structure and ground state.", "The gap in r²SCAN is typically 20 to 30% too narrow, by our tests."], "values": {"r²SCAN_gap_without_the_coupling_eV": 5.48, "r²SCAN_gap_with_the_coupling_eV": 5.48, "valence_top_at": "zone-boundary point k = (0, 0, 1)", "conduction_bottom_at": "Γ", "valence_spin_splitting_meV": 0, "valence_spin_splitting_coefficient_α_eV_Å": "under 0.05", "conduction_spin_splitting_meV": 0, "conduction_spin_splitting_coefficient_α_eV_Å": "under 0.05"}, "structure": {"cell": {"a": 9.775, "c": 19.066}, "sites": [["Sr", "8e", 0.2209, 0.2209, 0.25], ["Sr", "16i", 0.0067, 0.3002, 0.0852], ["B", "4b", 0, 0, 0], ["P", "4c", 0, 0.5, 0.25], ["P", "16i", 0.0231, 0.2051, 0.9014], ["O", "16i", 0.0113, 0.3352, 0.4436], ["O", "16i", 0.0295, 0.3705, 0.7059], ["O", "16i", 0.0783, 0.0987, 0.9594], ["O", "16i", 0.0975, 0.1427, 0.3637], ["O", "16i", 0.1495, 0.2285, 0.8571]], "relaxed_in": "r²SCAN", "starting_structure": "a measured one from the Crystallography Open Database"}, "ground_state": {"method": "r²SCAN", "program": "dft", "energy_above_hull_meV_per_atom": 7, "magnetic_order": "none"}, "notes_on_the_results": {"notes": ["Without the coupling, neither edge is a threefold level that lies clear of the other bands, so no split-off energy is given.", "Spins at the valence edge: the band's two branches lie within 1 meV of each other. Near the zone-boundary point k = (0, 0, 1) they have no splitting that is linear in k, or one with a coefficient under 0.05 eV Å.", "Spins at the conduction edge: the band's two branches lie within 1 meV of each other. Near Γ they have no splitting that is linear in k, or one with a coefficient under 0.05 eV Å."]}, "run_times": {"this_property": ["r²SCAN+SOC single point with band energies (64 atoms, 16 k-points, with a search for the band edges over many further k-points): 6.5 min on 16 vCPUs (AMD EPYC)."]}}